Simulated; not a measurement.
{"formula": "CuC2NH2Br", "space_group": "P-1", "property": "refractive index and optical absorption", "method": {"name": "r²SCAN+rVV10 by independent particles, moved to HSE06's gap, without excitons, local fields, phonons or spin–orbit coupling", "program": "dft", "known_error": "In our tests on 54 crystals with direct gaps over 1.2 eV, it missed the refractive index measured below the gap by 3% on average, while Abbe numbers were about a quarter too high, and absorption near the edge was often only half the measured."}, "notes": ["Local fields would lower the index and the absorption most for light polarised perpendicular to its layers. In our tests on four layered semiconductors, that index less the one within the layers was 0.2 to 0.6 too high, so a large birefringence may be half the real one, and a small one many times too small or of the wrong sign.", "The onsets share the error of HSE06's gap. In our tests on 80 compounds of Cu or Ag, HSE06 missed the measured gap by 0.35 eV on average, and was usually too narrow.", "Coordinates of k are in the reciprocal axes of the conventional cell.", "The remaining notes are on the crystal's structure and ground state.", "r²SCAN binds monovalent Cu in halides too weakly against divalent Cu and the metal, by 0.3 to 0.5 eV for each Cu atom in our tests against measurement. So it makes the real CuCl, CuBr and CuI unstable, and halides with less Cu too stable.", "r²SCAN+rVV10 puts Cu's and Ag's filled d levels too high, so such a compound's gap is typically 0.6 to 1.1 eV too narrow, and can close."], "values": {"refractive_index_at_long_wavelengths": 2.03, "electronic_permittivity": 4.11, "refractive_index_at_589_nm": 2.23, "refractive_index_at_589_nm_by_polarisation": {"at 4° from a": 1.93, "at 29° from c": 2.24, "at 47° from b": 2.5}, "birefringence_at_long_wavelengths": 0.347, "birefringence_at_589_nm": 0.576, "abbe_number": null, "onset_of_direct_absorption_at_1_per_μm_eV": 2.44, "onset_above_band_gap_eV": 0.36, "onset_of_direct_absorption_at_10_per_μm_eV": 2.58, "direct_absorption_at_589_nm_per_μm": 0, "efficiency_of_an_ideal_solar_cell_0.5_μm_thick_by_direct_absorption_percent": 11.5}, "structure": {"cell": {"a": 3.772, "b": 6.897, "c": 7.734, "alpha": 109.03, "beta": 99.26, "gamma": 95.76}, "sites": [["Cu", "2i", 0.1986, 0.443, 0.3728], ["C", "2i", 0.1148, 0.8262, 0.0098], ["C", "2i", 0.1887, 0.0068, 0.1643], ["N", "2i", 0.0746, 0.1826, 0.1561], ["H", "2i", 0.2102, 0.6857, 0.0181], ["H", "2i", 0.3403, 0.0117, 0.2976], ["Br", "2i", 0.2698, 0.3325, 0.6508]], "relaxed_in": "r²SCAN+rVV10", "starting_structure": "a measured one from the Crystallography Open Database"}, "ground_state": {"method": "r²SCAN+rVV10", "program": "dft", "energy_above_hull_meV_per_atom": 209, "magnetic_order": "none"}, "notes_on_the_results": {"notes": ["Every transition is moved up by 1.11 eV, which makes the least direct gap 2.40 eV, as in HSE06. The band gap in HSE06 is 2.08 eV, and without phonons nothing is absorbed between the two.", "The transition across r²SCAN+rVV10's least direct gap, at the zone-boundary point k = (0.5, 0.5, −0.5), is forbidden or nearly so: its Kane energy 2|p|²/m is under 0.01 eV. No transition at that point up to 3.0 eV higher has a mean Kane energy of 1 eV.", "Some polarisation reaches 1 per μm at 2.42 eV, and at 2.51 eV all of them do, a spread of 0.10 eV. The first polarisation lies at 21° from b and the last at 42° from a, 90° apart.", "Up to 9 eV, the mean ε₂, smoothed, has peaks of 3.6 at 3.2 eV, 2.8 at 5.5 eV, 5.0 at 6.6 eV and 3.2 at 7.5 eV.", "The mean index rises by 0.4009 from 656 to 486 nm, for an Abbe number of 3.1, which doesn't count, since the crystal absorbs at or near those wavelengths.", "Sunlight (AM1.5G) offers 13.0 mA/cm² above the band gap of 2.08 eV, of which a film 500 nm thick on a mirror, with no reflection at its front, absorbs 7.1 by direct transitions. With only the radiative loss of a perfect absorber with that gap, a film's efficiency would be 11.5%. With so indirect a gap a real film also absorbs with a phonon's help, as silicon does, and could be far more efficient."]}, "run_times": {"this_property": ["HSE06 single point with band energies (14 atoms, 96 k-points, bands at 7 k-points): 33 s on 16 vCPUs (AMD EPYC).", "r²SCAN+rVV10 single point with independent-particle optics, 2 runs (14 atoms, 96 k-points): 12 s (1 k-point for the optics, 19 empty bands) and 54 s (41 empty bands) on 16 vCPUs (AMD EPYC).", "Together these used 26 vCPU-minutes."]}}